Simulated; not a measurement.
{"material": "amorphous SiO₂/largely crystalline HfO₂ with an oxide layer of 75% Po and 25% Dy", "family": "dipole layers between amorphous silica and largely crystalline hafnia", "design": {"dopant": "Dy", "codopant": "Po", "share": 75}, "added_cations_1e14_per_cm2": {"Dy": 1.81, "Po": 5.44}, "method": "Learned potentials made this structure. NEP89 quenched the two films, and PET-MAD relaxed them, and then, with every mass set to 25 u, melted the middle of the stack at 5000 K, held it at 3200 K for 4.5 ps, cooled it to 1400 K in 9 ps and then to 100 K, and relaxed it. r²SCAN in our DFT code at 500 eV (PAW, Γ point, dipole correction) then relaxed it for up to 12 steps, towards 0.12 eV/Å. Atoms tagged 0 stayed where the potentials put them, and those tagged 2 moved as one body. The undoped stacks' and crystalline oxides' values were calculated beforehand in our DFT code, with the same PAW files. A threshold shift is the vacuum step of a blank, which is the same stack with a layer of HfO₂, less this stack's. The learned potential is poor for open 4f shells, so it melted Y in place of Dy, and only the DFT relaxation tells the two apart. There Dy is trivalent, with its 4f electrons held in the core, so their levels are left out of the gap.", "check_against_measurements": "This method missed its check: for six elements, differences between mean shifts were 0.32 V off, where 0.25 was allowed and predicting no change gives 0.44. That supports a large change's direction, and not its size. The other quantities are unchecked. Measured with Dy alone, in other stacks: about −0.25 V from a 1 nm cap, of which an unknown share reached the interface (Van Elshocht et al., Journal of Vacuum Science and Technology B 27, 209, 2009). No measured shift was compared for Po.", "limits": "There is no silicon channel, gate metal or fixed charge, and the layer was put at the interface by hand. The potentials have no explicit long-range electrostatics. PET-MAD's energies favour large dipoles more than r²SCAN's do, so it probably exaggerates differences between layers. The slab's free faces can set its gap. The melt's height is fixed by an assumed volume for each oxide, which the added thickness mostly repeats.", "note": "This is one small glass. Its step scatters from glass to glass by 0.6 to 1.2 V, depending on the layer, so only the mean of many is a prediction. A state's shares are as our DFT code divides it among the atoms, and another division would give other shares.", "caution": "Some of these results are doubtful; see the notes after them.", "zero_of_the_shifts": "The blank only adds HfO₂ to HfO₂, which should shift nothing, yet its vacuum step lies 0.26 ± 0.05 V from that of the stack with no layer, for an unknown cause. So the zero of these shifts is unsure by about that much, and those from the blank were mostly more negative than the measured ones.", "threshold_shift_of_all_cells_V": {"mean": -0.756, "standard_error": 0.068, "cells": 127, "mean_from_the_stack_with_no_layer": -0.495}, "r2SCAN": {"vacuum_step_hafnia_less_silica_eV": -1.07, "slab_gap_eV": 3.212, "highest_filled_state_shares": {"Si": 0.0, "O": 0.94, "Hf": 0.05, "Po": 0.01, "Dy": 0.0}, "lowest_empty_state_shares": {"Si": 0.03, "O": 0.48, "Hf": 0.08, "Po": 0.4, "Dy": 0.01}, "threshold_shift_V": -0.438, "largest_force_left_eV_per_angstrom": 0.663, "dopants": {"Dy": {"effective_coordination_number": 5.52, "oxygen_bond_angstrom": 2.24, "share_of_its_oxygens_on_Si": 0.5, "share_of_its_oxygens_on_Hf": 0.67}, "Po": {"effective_coordination_number": 3.94, "oxygen_bond_angstrom": 2.125, "share_of_its_oxygens_on_Si": 0.5, "share_of_its_oxygens_on_Hf": 0.5}}, "Si_O_Si_bridges": 39, "oxygens_on_one_Si": 18, "O_O_bonds": 0}, "structure_from_the_learned_potentials": {"cell_angstrom": [10.5, 10.5, 30.0], "elements": "Si O O O O O O Si O Si O O Si O Si Si O O O O O O O Si O Si Si Si O Si O O Si O Si O O O Si Si O O O O O O Si Si O O O O O O Si Si O O O O O Si Si O O O O Si O Si O Si O Hf Hf O Hf Hf Hf O O Hf Hf O O Hf Hf O Hf O O O O O O O Hf O Hf Hf O O O Hf O O O O O O Hf O O Hf O O O Hf O O O Hf O O O Hf O Hf O O O O O O O Hf Hf O Hf Hf O O O O Po Po O Po O O Po O O Dy Po O O O Po Dy O O O O O O O", "tags": "00010101010100010110011010101001110000010110100111100011001011001011111012222121222122121121212221111221221122111111122222211221112121211221211111111111111111111111111", "positions_angstrom": [[4.192, 7.309, 6.568], [10.113, 2.678, 7.244], [5.676, 0.878, 5.446], [10.181, 5.52, 10.541], [7.445, 2.252, 6.952], [0.706, 0.257, 15.397], [2.158, 2.069, 6.723], [4.063, 5.95, 14.753], [2.629, 6.923, 6.341], [9.078, 7.113, 14.759], [1.363, 6.406, 8.669], [10.195, 1.608, 13.365], [7.486, 5.762, 8.903], [6.693, 7.176, 8.79], [5.198, 10.013, 6.266], [8.334, 0.292, 10.089], [8.448, 8.192, 6.702], [7.538, 5.144, 10.386], [9.507, 0.265, 11.213], [10.499, 6.681, 6.301], [5.989, 3.708, 5.579], [0.815, 4.465, 12.997], [2.248, 5.602, 11.08], [3.377, 1.341, 7.519], [4.869, 0.989, 11.922], [1.363, 6.176, 7.041], [5.964, 4.885, 10.936], [5.959, 2.256, 6.329], [2.482, 7.885, 18.536], [1.162, 3.162, 7.405], [6.44, 9.789, 7.287], [6.088, 5.392, 12.426], [1.057, 6.355, 10.254], [1.136, 1.605, 11.006], [8.837, 1.728, 7.549], [5.156, 6.067, 6.209], [8.263, 9.516, 9.105], [6.666, 4.734, 7.949], [5.213, 7.354, 9.407], [0.764, 7.908, 12.678], [4.788, 8.552, 5.662], [3.265, 2.89, 11.064], [4.991, 5.746, 9.958], [4.737, 2.256, 7.429], [7.014, 0.168, 10.988], [1.644, 3.34, 8.96], [6.424, 5.077, 6.355], [4.661, 2.567, 11.799], [5.761, 3.286, 10.848], [3.452, 9.214, 20.598], [4.767, 8.138, 16.836], [8.926, 6.031, 8.219], [8.643, 1.626, 9.157], [3.774, 10.405, 6.935], [2.113, 5.433, 12.698], [6.283, 0.38, 12.417], [4.245, 7.67, 8.166], [7.83, 5.786, 5.854], [5.236, 8.207, 10.737], [1.404, 4.589, 6.718], [9.846, 7.25, 13.216], [10.227, 1.624, 11.753], [8.938, 6.659, 6.709], [8.978, 0.225, 6.937], [9.385, 2.961, 11.323], [2.813, 1.052, 9.016], [0.821, 7.801, 11.043], [2.228, 2.223, 10.014], [4.876, 3.047, 13.335], [1.816, 9.744, 14.797], [5.929, 9.594, 13.313], [8.029, 9.513, 7.495], [2.374, 2.407, 19.512], [9.41, 1.628, 24.127], [4.162, 9.461, 23.026], [0.663, 8.022, 24.55], [5.911, 1.626, 24.127], [0.973, 3.716, 19.05], [9.41, 6.877, 24.126], [4.854, 3.726, 19.368], [2.412, 8.344, 22.733], [7.66, 9.464, 23.029], [2.411, 6.874, 24.123], [0.833, 9.333, 20.949], [0.658, 5.581, 24.492], [0.661, 4.21, 23.024], [9.492, 5.754, 20.365], [7.656, 5.584, 24.499], [2.479, 7.418, 20.557], [4.267, 6.572, 20.114], [7.662, 2.776, 24.553], [3.038, 5.902, 16.01], [5.911, 3.096, 22.738], [4.93, 0.255, 17.074], [7.662, 8.025, 24.554], [4.16, 8.022, 24.552], [7.66, 4.214, 23.027], [9.743, 8.272, 15.69], [5.066, 9.344, 15.314], [4.077, 1.885, 18.394], [9.592, 4.81, 18.508], [2.411, 3.094, 22.732], [4.159, 2.773, 24.552], [9.192, 4.007, 16.564], [7.656, 0.334, 24.502], [9.399, 0.375, 22.542], [8.879, 1.449, 15.999], [2.631, 0.211, 18.309], [0.663, 2.772, 24.551], [2.406, 0.37, 22.541], [9.51, 9.508, 19.949], [4.568, 7.431, 14.278], [7.355, 2.216, 20.708], [7.206, 0.86, 17.183], [8.457, 0.138, 18.467], [7.736, 9.706, 20.982], [4.003, 3.312, 16.952], [0.662, 9.46, 23.025], [9.41, 8.348, 22.738], [5.906, 0.373, 22.542], [0.658, 0.331, 24.494], [4.161, 4.211, 23.024], [2.408, 5.62, 22.54], [5.87, 9.031, 19.307], [0.249, 0.862, 19.668], [5.911, 6.874, 24.126], [5.905, 5.623, 22.54], [6.333, 0.593, 20.461], [0.285, 2.951, 17.225], [0.382, 4.189, 20.87], [4.161, 0.331, 24.497], [7.724, 4.763, 20.863], [5.912, 8.347, 22.738], [2.239, 5.111, 18.571], [9.399, 5.624, 22.541], [6.85, 3.649, 19.37], [2.16, 0.445, 20.349], [9.411, 3.098, 22.738], [2.411, 1.625, 24.124], [4.085, 9.179, 18.335], [4.161, 5.58, 24.496], [6.11, 1.653, 18.675], [0.026, 9.058, 18.17], [8.014, 3.863, 14.713], [9.001, 0.215, 14.373], [4.119, 5.226, 17.788], [4.325, 0.987, 20.293], [6.107, 3.233, 14.935], [5.416, 5.132, 15.292], [0.682, 6.761, 20.298], [6.349, 7.117, 20.173], [6.581, 5.766, 18.68], [1.097, 9.336, 13.343], [0.198, 0.724, 17.481], [9.394, 4.749, 12.252], [7.276, 1.301, 13.387], [9.572, 5.748, 15.566], [3.349, 10.21, 14.678], [0.783, 7.491, 17.138], [6.069, 7.51, 12.68], [7.58, 7.301, 14.301], [3.435, 5.067, 13.511], [8.692, 7.559, 19.835], [1.867, 6.922, 13.291], [1.979, 8.534, 15.906], [6.996, 10.097, 15.669], [7.56, 3.187, 17.427]]}, "structure_after_r2SCAN": {"cell_angstrom": [10.5, 10.5, 30.0], "elements": "Si O O O O O O Si O Si O O Si O Si Si O O O O O O O Si O Si Si Si O Si O O Si O Si O O O Si Si O O O O O O Si Si O O O O O O Si Si O O O O O Si Si O O O O Si O Si O Si O Hf Hf O Hf Hf Hf O O Hf Hf O O Hf Hf O Hf O O O O O O O Hf O Hf Hf O O O Hf O O O O O O Hf O O Hf O O O Hf O O O Hf O O O Hf O Hf O O O O O O O Hf Hf O Hf Hf O O O O Po Po O Po O O Po O O Dy Po O O O Po Dy O O O O O O O", "tags": "00010101010100010110011010101001110000010110100111100011001011001011111012222121222122121121212221111221221122111111122222211221112121211221211111111111111111111111111", "positions_angstrom": [[4.192, 7.309, 6.568], [10.113, 2.678, 7.244], [5.676, 0.878, 5.446], [10.105, 5.9, 10.648], [7.445, 2.252, 6.952], [0.499, 0.935, 15.026], [2.158, 2.069, 6.723], [3.692, 6.821, 14.698], [2.629, 6.923, 6.341], [8.942, 7.683, 14.453], [1.363, 6.406, 8.669], [9.829, 2.212, 13.08], [7.486, 5.762, 8.903], [6.693, 7.176, 8.79], [5.198, 10.013, 6.266], [8.204, 0.322, 10.041], [8.448, 8.192, 6.702], [7.46, 5.155, 10.415], [9.232, 0.429, 11.3], [10.499, 6.681, 6.301], [5.989, 3.708, 5.579], [0.849, 4.704, 13.002], [2.202, 5.936, 11.095], [3.377, 1.341, 7.519], [4.632, 1.114, 11.831], [1.363, 6.176, 7.041], [5.915, 4.924, 11.001], [5.959, 2.256, 6.329], [2.214, 8.554, 18.229], [1.162, 3.162, 7.405], [6.44, 9.789, 7.287], [6.056, 5.432, 12.552], [1.007, 6.622, 10.222], [1.035, 1.395, 10.869], [8.837, 1.728, 7.549], [5.156, 6.067, 6.209], [8.263, 9.516, 9.105], [6.666, 4.734, 7.949], [5.213, 7.354, 9.407], [0.588, 8.369, 12.456], [4.788, 8.552, 5.662], [3.002, 2.982, 11.062], [4.953, 5.819, 10.069], [4.737, 2.256, 7.429], [6.743, 0.332, 10.675], [1.644, 3.34, 8.96], [6.424, 5.077, 6.355], [4.356, 2.689, 11.862], [5.552, 3.378, 10.971], [2.956, 10.007, 20.215], [4.462, 8.944, 16.55], [8.926, 6.031, 8.219], [8.643, 1.626, 9.157], [3.774, 10.405, 6.935], [1.988, 5.839, 12.7], [6.132, 0.625, 12.143], [4.245, 7.67, 8.166], [7.83, 5.786, 5.854], [5.245, 8.28, 10.688], [1.404, 4.589, 6.718], [9.584, 7.905, 12.909], [10.117, 1.804, 11.522], [8.938, 6.659, 6.709], [8.978, 0.225, 6.937], [9.7, 3.243, 10.815], [2.813, 1.052, 9.016], [0.829, 8.151, 10.841], [2.127, 2.175, 9.986], [4.405, 3.231, 13.358], [1.596, 10.404, 14.472], [5.969, 9.868, 13.136], [8.029, 9.513, 7.495], [2.234, 3.295, 19.304], [9.015, 2.586, 23.796], [3.767, 10.42, 22.694], [0.269, 8.981, 24.219], [5.516, 2.585, 23.796], [0.505, 4.173, 18.862], [9.015, 7.836, 23.794], [4.576, 4.489, 19.105], [2.017, 9.303, 22.402], [7.265, 10.423, 22.698], [2.017, 7.833, 23.792], [0.334, 10.44, 20.593], [0.263, 6.54, 24.161], [0.266, 5.169, 22.693], [9.144, 6.505, 20.023], [7.261, 6.542, 24.168], [2.063, 8.216, 20.309], [3.822, 7.263, 19.982], [7.267, 3.735, 24.222], [2.616, 6.71, 15.866], [5.517, 4.055, 22.406], [4.658, 1.049, 16.76], [7.268, 8.984, 24.222], [3.766, 8.981, 24.22], [7.265, 5.172, 22.696], [9.486, 8.914, 15.379], [4.808, 10.097, 15.028], [3.797, 2.711, 18.04], [9.088, 5.41, 18.268], [2.016, 4.053, 22.401], [3.764, 3.732, 24.22], [8.948, 4.691, 16.235], [7.261, 1.293, 24.17], [9.004, 1.334, 22.211], [8.662, 2.074, 15.733], [2.269, 1.058, 17.942], [0.269, 3.731, 24.22], [2.012, 1.329, 22.21], [9.083, 10.033, 19.561], [4.084, 8.252, 14.034], [7.026, 3.114, 20.392], [6.941, 1.651, 16.889], [8.137, 0.856, 18.199], [7.389, 10.54, 20.639], [3.734, 4.144, 16.66], [0.267, 10.419, 22.694], [9.015, 9.307, 22.406], [5.512, 1.332, 22.21], [0.263, 1.29, 24.163], [3.766, 5.17, 22.693], [2.013, 6.578, 22.209], [5.436, 9.728, 19.069], [0.046, 2.14, 19.222], [5.516, 7.833, 23.795], [5.51, 6.582, 22.208], [6.045, 1.46, 20.14], [0.042, 3.683, 16.866], [0.049, 5.102, 20.564], [3.767, 1.29, 24.166], [7.318, 5.682, 20.522], [5.517, 9.306, 22.407], [1.681, 5.736, 18.29], [9.004, 6.582, 22.209], [6.57, 4.482, 18.98], [1.834, 1.356, 20.011], [9.016, 4.057, 22.406], [2.016, 2.584, 23.793], [3.738, 10.0, 18.046], [3.766, 6.539, 24.165], [5.825, 2.464, 18.352], [-0.24, 9.83, 17.837], [7.923, 4.469, 14.422], [8.67, 0.763, 14.134], [3.63, 5.988, 17.72], [4.024, 1.646, 19.878], [5.817, 4.37, 14.489], [5.192, 6.233, 15.112], [0.162, 7.837, 19.949], [5.92, 7.822, 19.92], [6.098, 6.541, 18.358], [0.979, 9.818, 13.05], [-0.01, 1.448, 17.08], [9.483, 4.737, 12.147], [7.121, 1.672, 12.933], [9.552, 6.381, 15.289], [3.114, 10.904, 14.322], [0.58, 8.214, 16.859], [5.753, 7.742, 12.736], [7.386, 7.615, 14.144], [3.377, 5.729, 13.482], [8.172, 8.27, 19.435], [1.5, 7.285, 13.242], [1.733, 9.271, 15.664], [6.749, 10.856, 15.372], [7.212, 3.893, 17.004]]}, "notes_on_the_results": {"known_limit": "Where our DFT code holds a lanthanide's 4f shell in the core, it uses pslibrary's PAW files with an added f projector. That projector was set by agreement with VASP, so a repeat in VASP isn't wholly independent. "}, "run_times": ["melt and quench of 2 cells with the learned potential PET-MAD, 64 runs (167 atoms): 2,096 to 4,806 s each on 4 vCPUs (AMD EPYC, Intel Xeon).", "r²SCAN relaxation in our DFT code, 128 runs (167 atoms): 538 to 2,374 s each on 16 vCPUs (AMD EPYC, Intel Xeon).", "HSE06 single point in our DFT code, 4 runs (167 atoms): 766 to 1,958 s each on 16 vCPUs (AMD EPYC, Intel Xeon)."]}